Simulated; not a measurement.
{"formula": "GeS2", "space_group": "Fdd2", "property": "lattice thermal conductivity", "of": {"temperature_K": 300}, "method": {"name": "the phonons' Boltzmann equation with three-phonon, four-phonon and isotope scattering, and wave-like tunnelling between branches, on forces from r²SCAN+rVV10", "program": "The DFT code, phono3py 4.13 and FourPhonon 1.3, with our own scripts for the force constants", "known_error": "In our test of r²SCAN near 300 K on 44 crystals that are bonded in three dimensions, it lay typically 13% above single crystals' measured values and 50% above polycrystals', and one in ten was off by a factor of 2."}, "notes": ["The conductivity is a mean over directions, for the perfect lattice as it is at 0 K, whether or not that survives to this temperature.", "The force constants were fitted to the forces in 78 randomly displaced supercells, with Born charges found by perturbation theory with r²SCAN.", "The strongest bonds set the cubic forces' share, which says little of a loosely held atom.", "The carriers' medians are weighted by the heat that each mode carries, and that of the free path needn't be the product of the other two. These medians follow whichever modes still carry the heat, so more scattering can raise them.", "The carriers' speed along a direction is only its part that way, and the figures that name no direction are of the mean.", "Branches are counted from the lowest at each wavevector.", "The phonons' mesh has 420 wavevectors, and a listed mode's share of the heat is that of all its equivalent wavevectors together. The modes nearest Γ also stand for the longer waves that the mesh misses, so their shares, and those of the lowest frequencies, depend on the mesh. The four-phonon rates are sampled at random, so the lifetime and share of a mode that is scattered mostly that way can be far off.", "Tunnelling between branches is in the conductivity, and is left out of the shares of the heat and of the medians. Tunnelling isn't calculated again for any figure in grains, with one isotope or without four-phonon scattering.", "The grains' walls are taken to scatter every phonon.", "Wavevectors q are in the reciprocal axes of the conventional cell.", "The remaining notes are on the crystal's structure and ground state.", "The gap in r²SCAN+rVV10 is typically 20 to 30% too narrow, by our tests."], "values": {"conductivity_W_per_m_K": 0.97, "conductivity_by_axis_W_per_m_K": {"a": 1.3, "b": 1.1, "c": 0.56}, "isotopically_pure_conductivity_W_per_m_K": 0.99, "conductivity_in_100_nm_grains_W_per_m_K": 0.8, "lattice_thermal_diffusivity_mm2_per_s": 0.68, "isochoric_heat_capacity_MJ_per_m3_K": 1.43, "heat_carriers": {"median_free_path_nm": 9.5, "median_speed_km_per_s": 1.5, "median_lifetime_ps": 5.6, "percent_of_heat_capacity_that_carries_half_the_heat": 1.1}, "heat_carriers_along_the_best_direction": {"median_speed_km_per_s": 1.3, "median_lifetime_ps": 5.0, "percent_of_heat_capacity_that_carries_half_the_heat": 0.86}, "heat_carriers_along_the_worst_direction": {"median_speed_km_per_s": 1.2, "median_lifetime_ps": 9.7, "percent_of_heat_capacity_that_carries_half_the_heat": 0.26}, "frequency_below_which_heat_is_carried_cm-1": {"50%": 32, "90%": 192}, "percent_of_heat_by_frequency_cm-1": {"0 to 25": 37, "25 to 50": 23, "50 to 75": 8, "75 to 100": 7, "100 to 125": 3, "125 to 150": 4, "150 to 175": 4, "175 to 200": 4, "200 to 225": 5, "over 225": 4}, "percent_of_heat_by_branch": {"1": 21, "2": 20, "3": 17, "4": 2, "5": 2, "6": 1, "7 to 54": 37}, "modes_that_carry_the_most_heat": [{"branch": 3, "at": "q = (0, 1/3, 0)", "equivalent_wavevectors": 2, "frequency_cm-1": 24, "speed_km_per_s": 4.7, "lifetime_ps": 32, "percent_of_heat": 5.4}, {"branch": 1, "at": "q = (0, 1/3, 1/7)", "equivalent_wavevectors": 4, "frequency_cm-1": 18, "speed_km_per_s": 2.0, "lifetime_ps": 36, "percent_of_heat": 2.6}, {"branch": 2, "at": "q = (1/5, 0, 1/7)", "equivalent_wavevectors": 4, "frequency_cm-1": 16, "speed_km_per_s": 2.0, "lifetime_ps": 33, "percent_of_heat": 2.5}, {"branch": 3, "at": "q = (0, 1/3, 1/7)", "equivalent_wavevectors": 4, "frequency_cm-1": 27, "speed_km_per_s": 3.6, "lifetime_ps": 8.9, "percent_of_heat": 2.2}, {"branch": 3, "at": "q = (0, 0, 1/7)", "equivalent_wavevectors": 2, "frequency_cm-1": 19, "speed_km_per_s": 2.6, "lifetime_ps": 27, "percent_of_heat": 2.1}, {"branch": 1, "at": "q = (1/5, 0, 0)", "equivalent_wavevectors": 2, "frequency_cm-1": 14, "speed_km_per_s": 2.4, "lifetime_ps": 39, "percent_of_heat": 2.1}, {"branch": 2, "at": "q = (1/5, 0, 0)", "equivalent_wavevectors": 2, "frequency_cm-1": 14, "speed_km_per_s": 2.4, "lifetime_ps": 37, "percent_of_heat": 1.9}, {"branch": 2, "at": "q = (0, 1/3, 0)", "equivalent_wavevectors": 2, "frequency_cm-1": 11, "speed_km_per_s": 2.0, "lifetime_ps": 63, "percent_of_heat": 1.9}], "heat_capacity_weighted_anharmonic_linewidth_percent_of_frequency": 2.2, "that_linewidth_without_four_phonon_scattering_percent": 1.2, "cubic_forces_at_classical_thermal_displacements_percent_of_harmonic": 16, "four_phonon_percent_of_heat_carrying_phonons_scattering": 35, "tunnelling_percent_of_conductivity": 20}, "structure": {"cell": {"a": 11.761, "b": 22.524, "c": 6.886}, "sites": [["Ge", "8a", 0, 0, 0], ["Ge", "16b", 0.1242, 0.1124, 0.2664], ["S", "16b", 0.0498, 0.4258, 0.3033], ["S", "16b", 0.0596, 0.3716, 0.8174], ["S", "16b", 0.0908, 0.2712, 0.4115]], "relaxed_in": "r²SCAN+rVV10", "starting_structure": "a calculated one from the Materials Project"}, "ground_state": {"method": "r²SCAN+rVV10", "program": "dft", "energy_above_hull_meV_per_atom": 6, "magnetic_order": "none"}, "notes_on_the_results": {"notes": ["The conductivity would be 61% higher without four-phonon scattering, and 4% higher in the relaxation-time approximation.", "Our own correction for the longest sound waves, which phono3py's mesh samples poorly, gives 10% of the conductivity.", "A separate calculation of its harmonic spectrum, by frozen waves, found no imaginary mode at its own wavevectors.", "The remaining notes are on the crystal's structure and ground state.", "The crystal lies 6 meV per atom above another structure of this formula, a measured one (COD 1528803) in space group I-42d."]}, "run_times": {"this_property": ["Drawing of randomly displaced supercells: 1 s on 4 vCPUs (AMD EPYC).", "r²SCAN+rVV10 single point, 82 runs: from 9 s (54 atoms, 6 k-points) to 38 s (90 atoms, 6 k-points) on 16 vCPUs, summing to 23 min.", "r²SCAN DFPT permittivity and Born charges with their ground state (18 atoms, 32 k-points, 32-point k-mesh for the density and further k-points of its own for the field's response): 17 s on 16 vCPUs (AMD EPYC).", "phono3py and FourPhonon, phonon Boltzmann transport with three-phonon scattering and randomly sampled four-phonon processes, after a fit of force constants to given forces (18 atoms, 420 three-phonon q-points): 5.8 min on 16 vCPUs (AMD EPYC).", "Together these used 7.8 vCPU-hours."]}}